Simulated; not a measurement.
{"formula": "BaGeV2O8", "space_group": "C2/m", "property": "infrared spectrum", "method": {"name": "r²SCAN, from the harmonic vibrations at Γ and the Born charges", "program": "dft", "known_error": "In our tests of r²SCAN on 200 measured infrared and Raman lines of 41 crystals, half of the frequencies were within 1.6% and nine in ten within 7%, soft ones worst, but no intensity was compared with a measurement."}, "notes": ["By symmetry, the optical modes are 9Ag + 6Bg, seen in Raman spectra alone; and 7Au + 11Bu, seen in infrared spectra alone.", "Only a few kinds of bond are examined in naming a mode's motion, so it may also stretch others.", "The lines are at their harmonic, transverse frequencies. Stability away from Γ wasn't calculated. Intensities are areas, averaged over directions and for a mole of the formula as it's written. A relative one has the largest as 100, and is null where symmetry forbids the line. Brackets give the direction of the field that is absorbed. Only the main shares of the kinetic energy are given.", "The remaining notes are on the crystal's structure and ground state.", "In our tests on thirteen oxides of pentavalent V, the gap in r²SCAN was from 13% narrower than the measured one to 30% wider, and more often wider."], "structure": {"cell": {"a": 8.5, "b": 5.482, "c": 7.571, "beta": 94.2}, "sites": [["Ba", "2a", 0, 0, 0], ["Ge", "2c", 0, 0, 0.5], ["V", "4i", 0.3715, 0, 0.7001], ["O", "4i", 0.2184, 0, 0.5456], ["O", "4i", 0.3163, 0, 0.9055], ["O", "8j", 0.0156, 0.2366, 0.3216]], "relaxed_in": "r²SCAN", "starting_structure": "a calculated one, made by putting other elements into a structure from the Materials Project or the Crystallography Open Database and relaxing it with the learned potential PET-OMat"}, "values": {"infrared_active_lines": 18, "strongest_line_cm-1": 757, "its_intensity_km_per_mol": 2988, "total_intensity_km_per_mol": 10598, "highest_polar_longitudinal_frequency_cm-1": 1013, "lines": [{"frequency_cm-1": 61, "symmetry": "Au (∥ b)", "relative_intensity": 2, "raman_active": false, "kinetic_energy": "Ba 63%, O 22%"}, {"frequency_cm-1": 67, "symmetry": "Bu (⊥ b)", "relative_intensity": 1, "raman_active": false, "kinetic_energy": "Ba 67%"}, {"frequency_cm-1": 126, "symmetry": "Bg", "relative_intensity": null, "raman_active": true, "kinetic_energy": "O 99%", "motion": "turns VO₄ groups"}, {"frequency_cm-1": 136, "symmetry": "Bu (⊥ b)", "relative_intensity": 6, "raman_active": false, "kinetic_energy": "Ba 55%, O 30%"}, {"frequency_cm-1": 137, "symmetry": "Ag", "relative_intensity": null, "raman_active": true, "kinetic_energy": "O 60%, V 40%", "motion": "shifts VO₄ groups"}, {"frequency_cm-1": 165, "symmetry": "Bg", "relative_intensity": null, "raman_active": true, "kinetic_energy": "O 60%, V 40%", "motion": "shifts VO₄ groups"}, {"frequency_cm-1": 174, "symmetry": "Au (∥ b)", "relative_intensity": 0, "raman_active": false, "kinetic_energy": "O 84%", "motion": "turns VO₄ groups"}, {"frequency_cm-1": 191, "symmetry": "Bu (⊥ b)", "relative_intensity": 0, "raman_active": false, "kinetic_energy": "O 68%, Ge 18%", "motion": "turns VO₄ groups"}, {"frequency_cm-1": 196, "symmetry": "Ag", "relative_intensity": null, "raman_active": true, "kinetic_energy": "O 62%, V 38%", "motion": "shifts VO₄ groups"}, {"frequency_cm-1": 239, "symmetry": "Bg", "relative_intensity": null, "raman_active": true, "kinetic_energy": "O 100%", "motion": "turns VO₄ groups"}, {"frequency_cm-1": 249, "symmetry": "Au (∥ b)", "relative_intensity": 2, "raman_active": false, "kinetic_energy": "O 98%", "motion": "turns VO₄ groups"}, {"frequency_cm-1": 257, "symmetry": "Bu (⊥ b)", "relative_intensity": 14, "raman_active": false, "kinetic_energy": "Ge 56%, O 23%, V 21%"}, {"frequency_cm-1": 285, "symmetry": "Au (∥ b)", "relative_intensity": 32, "raman_active": false, "kinetic_energy": "Ge 49%, O 44%"}, {"frequency_cm-1": 328, "symmetry": "Ag", "relative_intensity": null, "raman_active": true, "kinetic_energy": "O 67%, V 33%"}, {"frequency_cm-1": 330, "symmetry": "Bu (⊥ b)", "relative_intensity": 5, "raman_active": false, "kinetic_energy": "O 85%", "motion": "bends VO₄ groups"}, {"frequency_cm-1": 344, "symmetry": "Au (∥ b)", "relative_intensity": 6, "raman_active": false, "kinetic_energy": "O 82%, V 16%", "motion": "bends VO₄ groups"}, {"frequency_cm-1": 373, "symmetry": "Ag", "relative_intensity": null, "raman_active": true, "kinetic_energy": "O 78%, V 22%", "motion": "bends VO₄ groups"}, {"frequency_cm-1": 375, "symmetry": "Bu (⊥ b)", "relative_intensity": 7, "raman_active": false, "kinetic_energy": "O 44%, V 28%, Ge 28%", "motion": "bends VO₄ groups"}, {"frequency_cm-1": 406, "symmetry": "Ag", "relative_intensity": null, "raman_active": true, "kinetic_energy": "O 98%", "motion": "bends VO₄ groups"}, {"frequency_cm-1": 411, "symmetry": "Bu (⊥ b)", "relative_intensity": 17, "raman_active": false, "kinetic_energy": "O 71%, Ge 24%"}, {"frequency_cm-1": 415, "symmetry": "Bg", "relative_intensity": null, "raman_active": true, "kinetic_energy": "O 75%, V 25%", "motion": "bends VO₄ groups"}, {"frequency_cm-1": 435, "symmetry": "Bg", "relative_intensity": null, "raman_active": true, "kinetic_energy": "O 100%", "motion": "bends VO₄ groups"}, {"frequency_cm-1": 466, "symmetry": "Ag", "relative_intensity": null, "raman_active": true, "kinetic_energy": "O 98%", "motion": "bends VO₄ groups"}, {"frequency_cm-1": 489, "symmetry": "Au (∥ b)", "relative_intensity": 0, "raman_active": false, "kinetic_energy": "O 72%, V 18%", "motion": "bends VO₄ groups"}, {"frequency_cm-1": 496, "symmetry": "Bu (⊥ b)", "relative_intensity": 12, "raman_active": false, "kinetic_energy": "O 68%, Ge 17%", "motion": "bends VO₄ groups"}, {"frequency_cm-1": 706, "symmetry": "Bg", "relative_intensity": null, "raman_active": true, "kinetic_energy": "O 66%, V 34%", "motion": "stretches V–O antisymmetrically"}, {"frequency_cm-1": 757, "symmetry": "Au (∥ b)", "relative_intensity": 100, "raman_active": false, "kinetic_energy": "O 70%, V 30%", "motion": "stretches V–O antisymmetrically"}, {"frequency_cm-1": 783, "symmetry": "Ag", "relative_intensity": null, "raman_active": true, "kinetic_energy": "O 71%, V 29%", "motion": "stretches V–O antisymmetrically"}, {"frequency_cm-1": 818, "symmetry": "Bu (⊥ b)", "relative_intensity": 59, "raman_active": false, "kinetic_energy": "O 80%, V 19%", "motion": "stretches V–O antisymmetrically"}, {"frequency_cm-1": 879, "symmetry": "Bu (⊥ b)", "relative_intensity": 66, "raman_active": false, "kinetic_energy": "O 68%, V 32%", "motion": "stretches V–O antisymmetrically"}, {"frequency_cm-1": 938, "symmetry": "Ag", "relative_intensity": null, "raman_active": true, "kinetic_energy": "O 90%", "motion": "stretches V–O"}, {"frequency_cm-1": 945, "symmetry": "Bu (⊥ b)", "relative_intensity": 25, "raman_active": false, "kinetic_energy": "O 93%", "motion": "stretches V–O"}, {"frequency_cm-1": 971, "symmetry": "Ag", "relative_intensity": null, "raman_active": true, "kinetic_energy": "O 77%, V 23%", "motion": "stretches V–O antisymmetrically"}]}, "ground_state": {"method": "r²SCAN", "program": "dft", "energy_above_hull_meV_per_atom": 0, "magnetic_order": "none"}, "notes_on_the_results": {"notes": ["The Born charges, as means over directions and each element's atoms, are 2.81 for Ba, 5.23 for Ge, 3.66 for V and −1.92 for O. A line's dipole needn't follow from the mean Born charges, since their principal values run from −3.94 to −0.88 for O."]}, "run_times": {"this_property": ["r²SCAN DFPT Γ-point phonons, permittivity and Born charges with their ground state (12 atoms, 63 k-points, further k-points of its own for the field's response): 23 s on 16 vCPUs (AMD EPYC)."]}}